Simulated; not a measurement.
{"fragment": "AlH2(EtCp)", "formula": "AlC7H11", "abbreviations": {"EtCp": "ethylcyclopentadienyl, C7H9"}, "face": "NiAl(100)", "about": "Part of a network of reactions for the thermal atomic layer deposition of NiAl on itself. The slab was cut from the crystal at rev-vdW-DF2's lattice (a = 2.881 Å), and is 8.6 Å thick, with its lowest 57% of atoms held and Al outermost. In rev-vdW-DF2 its surface energy is 26% above that of the lowest face that was tried, (110), at chemical potentials midway between those of the film's equilibria with its two neighbouring solids. In rev-vdW-DF2's tests of this slab with Cl, CO and an adatom, a finer k-mesh than the energies' moved an energy of adsorption by up to 0.02 eV (1.4%), a wider cell (where the site was the same) by 0.007 eV (0.4%), and more held layers by 0.03 eV (1.9%), where the percentages are of those energies' mean size.", "method": "Plane-wave PAW DFT. rev-vdW-DF2 made the structures and vibrations, from starts that learned potentials proposed, and r²SCAN+rVV10, optB88-vdW and RPBE are single points on those structures. optB88-vdW is close kin to rev-vdW-DF2, so their agreement shows little, and RPBE has no dispersion, so it binds large fragments too weakly. A star marks what is adsorbed. Each fragment is alone in its cell on a clean face, where a film that grows is crowded and rough. Energies are electronic, with no zero-point energy unless they say so. The slab is Al48Ni36, with its lowest 48 atoms held, in a cell of 1.00 nm² by 25 Å, with a dipole correction. Its k-mesh is 2×2 shifted for structures and 3×3 shifted for energies, which are extrapolated from a Gaussian smearing of 0.2 eV. Each energy had a search for lower electronic states. rev-vdW-DF2's also tested for a magnet, and the other methods have spin only where it found one. Free molecules and solids were relaxed in rev-vdW-DF2 too, in cells and meshes of their own, and each method has one cutoff for them and the slab. Atoms count as bonded within 1.22 times the sum of their covalent radii plus 0.1 Å, and hollows of different stacking aren't told apart. Wavenumbers are with the slab held still, so by the reduced mass the stretch of a bond to one of its atoms is too low, by up to about half where that atom is much the lighter.", "search": "The learned potential PET-MAD relaxed 112 starts, which were made by docking it at random sites. It then tried 96 changes to the lowest. Another learned potential relaxed 144 more starts. DFT relaxed 2 of the proposed structures.", "known_errors": ["Against 9 binding energies of H, O and small molecules on Ru, Rh and Ir, derived from measurements, the mean absolute error was 0.33 eV (29% of the mean size) in rev-vdW-DF2, 0.49 (43%) in r²SCAN+rVV10, 0.33 (29%) in optB88-vdW and 0.29 (25%) in RPBE. In rev-vdW-DF2, all of them were too strong. RPBE's error is mostly that of NH₃ and two alkanes, which it binds too weakly or not at all. In rev-vdW-DF2, 7 differences between them of over 0.2 eV (0.61 on average) were 25% off, and 100% had the right sign. So rev-vdW-DF2 missed our pass mark (0.2 eV and 25%, with differences under 50% off and 85% right in sign). Trends between faces are barely tested. No measured case had a halogen, a precursor or a large ligand, or was on Mo or a compound.", "In all 26 whole reactions that were checked against tabulated enthalpies (of metal halides, carbonyls and RuO₄), all four methods put the way from the gaseous precursor to the film too far uphill, by a mean 1.6 to 1.9 eV a molecule (47% to 57% of the mean size). Their spread doesn't show this error, and how it's shared among the steps is unknown.", "A random 75 early fragments were searched again, about three times as hard and from another seed. In rev-vdW-DF2 that found a state over 0.1 eV lower (3% of a mean formation energy) in 6 of them, by at most 0.8 eV. The larger ones among them had had about 50 to 65 starts on PET-MAD, where later ones have 112."], "first_starts_that_became_something_else_on_PET-MAD": {"AlH(EtCp)* + H*": 10, "AlH(cyclo[C(CH2CH3)CHCH2CHCH])*": 1}, "adsorption_energy_eV": {"reaction": "AlH2(EtCp)(g) → AlH2(EtCp)*", "rev-vdW-DF2": -3.49, "r²SCAN+rVV10": -3.79, "optB88-vdW": -3.52, "RPBE": -1.83, "range": "1.96 eV, 62% of their mean size (0.30 eV without RPBE)", "signs": "agree"}, "formation_energy_eV": {"reaction": "Al(solid) + 7 CH4(g) → AlH2(EtCp)* + 8.5 H2(g)", "rev-vdW-DF2": 4.23, "r²SCAN+rVV10": 4.93, "optB88-vdW": 4.02, "RPBE": 6.82, "range": "2.80 eV, 56% of their mean size (0.91 eV without RPBE)", "signs": "agree"}, "desorption": {"about": "Whole, by detailed balance with an ideal gas, assuming that every collision sticks with no barrier, on 15 sites a nm². It may react sooner. The adsorbate's atoms vibrate harmonically on a rigid slab, with imaginary modes and those under 50 cm⁻¹ raised to that, which understates the entropy of what is loosely bound.", "°C": [200, 300, 400], "rev-vdW-DF2_zero_point_change_on_adsorbing_eV": -0.03, "free_energy_of_adsorption_at_10_Pa_eV": {"rev-vdW-DF2": [-1.93, -1.59, -1.25], "r²SCAN+rVV10": [-2.23, -1.89, -1.56], "optB88-vdW": [-1.96, -1.62, -1.28], "RPBE": [-0.27, 0.07, 0.41]}, "log10_rate_constant_per_s": {"rev-vdW-DF2": [-16.7, -10.1, -5.6], "r²SCAN+rVV10": [-19.9, -12.8, -7.9], "optB88-vdW": [-17.0, -10.4, -5.8], "RPBE": [1.0, 4.4, 6.8], "range": [20.9, 17.2, 14.7], "range_without_RPBE": [3.2, 2.7, 2.3]}}, "in_rev-vdW-DF2": {"bonded": "Al to 4 Al and 1 Ni; C to 1 Al (×4); H to 1 Al (×2)", "bonds_to_the_slab_Å": {"Al1–Al(s)": [2.63, 2.63, 2.85, 2.86], "Al1–Ni(s)": [2.66], "C9–Al(s)": [2.06], "C10–Al(s)": [2.04], "C12–Al(s)": [2.06], "C16–Al(s)": [2.05], "H18–Al(s)": [1.76], "H19–Al(s)": [1.76]}, "own_bonds_Å": {"C2–C6": 1.53, "C6–C9": 1.54, "C9–C10": 1.57, "C10–C12": 1.56, "Al1–C14": 1.95, "C12–C14": 1.54, "C9–C16": 1.57, "C14–C16": 1.55, "Al1–H18": 1.75, "Al1–H19": 1.75}, "bader_charge_e": -2.91, "bader_charges_e": {"Al1": 1.97, "C2": 0.02, "C6": 0.06, "C9": -0.57, "C10": -0.62, "C12": -0.61, "C14": -0.66, "C16": -0.62}, "work_function_eV": {"clean": 4.22, "with_it": 4.11}, "d_band_centre_of_the_bonded_atoms_when_clean_eV": -1.98, "largest_move_of_a_slab_atom_Å": 0.39, "wavenumbers_cm-1": "88 109 150 167 176 201 230 252 261 281 319 388 449 532 538 553 614 642 677 723 743 782 838 863 877 897 930 959 977 985 1037 1043 1052 1092 1135 1160 1172 1189 1214 1248 1253 1267 1269 1293 1343 1410 1426 1432 2854 2866 2896 2903 2912 2932 2948 2962 2998", "poses_and_their_eV_above_it_on_the_structures_mesh": [["Al to 4 Al and 1 Ni; C to 1 Al (×4); H to 1 Al (×2)", 0.0], ["Al to 2 Al; C to 1 Al (×4); H to 1 Al", 0.23]], "structure_Å": "Al1 0.00 0.00 1.66; C2 5.71 -2.53 3.28; H3 5.28 -3.54 3.24; H4 6.28 -2.44 4.22; H5 6.44 -2.44 2.45; C6 4.63 -1.45 3.18; H7 5.12 -0.46 3.21; H8 3.99 -1.50 4.08; C9 3.73 -1.51 1.94; C10 2.85 -2.81 1.89; H11 3.10 -3.47 2.75; C12 1.36 -2.34 1.99; H13 0.73 -3.05 2.55; C14 1.41 -0.94 2.63; H15 1.46 -0.96 3.74; C16 2.68 -0.34 1.98; H17 3.08 0.53 2.53; H18 -0.24 1.73 1.76; H19 -1.69 -0.45 1.75; Ni(s) 0.16 -0.10 -0.99; Al(s) -1.96 -0.62 0.02; Al(s) 0.70 -2.24 0.04; Al(s) -0.17 2.05 0.02; Al(s) 2.34 0.22 0.04; Al(s) 4.65 -1.38 0.11; Al(s) 3.08 -3.76 0.10"}, "notes_on_the_results": {"doubts": ["It has a ring that lies on the slab, and holds its Al by only one carbon, so it's well on the way to splitting."]}, "run_times": ["a search for a fragment's poses with the learned potential PET-MAD (103 atoms): 1,405 s on 16 vCPUs (Intel Xeon).", "relaxations with a learned potential, and not DFT (103 atoms): 29 s on one shared H100.", "rev-vdW-DF2 relaxation of a slab, 3 runs (84 to 103 atoms): 53 to 98 s each on 16 vCPUs (AMD EPYC, Intel Xeon).", "rev-vdW-DF2 single point on a slab, with a search for lower electronic states, 3 runs (84 to 103 atoms): 25 to 516 s each on 16 vCPUs (AMD EPYC, Intel Xeon).", "r²SCAN+rVV10 single point on a slab, with a search for lower electronic states, 2 runs (84 to 103 atoms): 100 to 214 s each on 16 vCPUs (AMD EPYC, Intel Xeon).", "optB88-vdW single point on a slab, with a search for lower electronic states, 2 runs (84 to 103 atoms): 37 to 49 s each on 16 vCPUs (AMD EPYC, Intel Xeon).", "RPBE single point on a slab, with a search for lower electronic states, 2 runs (84 to 103 atoms): 58 to 113 s each on 16 vCPUs (Intel Xeon).", "rev-vdW-DF2 force constants of an adsorbate by finite differences in the DFT code, 4 runs (103 atoms): 291 to 1,194 s each on 16 vCPUs (AMD EPYC, Intel Xeon)."]}